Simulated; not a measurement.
{"formula": "Sr2Cu2FeAlO7", "space_group": "Ima2", "property": "orbital make-up of the electronic states", "method": {"name": "r²SCAN+U (U = 3 eV on Cu and 2.5 eV on Fe), with Löwdin's projections of the states", "program": "our DFT code", "known_error": "In our tests on eleven compounds of Cr to Ni, VASP's U, which acts on other orbitals than our DFT code's, gave the d states 1 to 9 points more of the valence edge, in one made the lowest empty state another band's, and moved the d states' centre up by up to 0.4 eV and the anion's p down by up to 0.6 in the five where those were compared, while another choice of orbitals often changes a share by 10 to 60% of itself."}, "notes": ["Our DFT code projects the states on free atoms' orbitals, made orthogonal by Löwdin's method, and our own script averages over energy, so counts and shares are approximate.", "A shell's centre is the mean energy of the middle 80% of its filled states, over all its element's atoms, and its marks are the means around their 10% and 90% points. Its count includes its share of the bonds, so a formally empty shell has one too.", "What a shell has below the lowest energy that is counted, as in the 2s bands of N, O and F, is left out, so its count can be short.", "Energies are from the valence-band top, and states are counted down to −12 eV. A shell may have gaps between its marks, so its centre is a mean and needn't be a level. Weight in a distant band can pull a mark far out, and the centre too.", "The U lowers the filled states of the shell that it acts on and raises the empty ones, so these figures depend on its size.", "The shares of the highest filled and the lowest empty state are means over any states that are degenerate with them. Those within 0.3 eV can differ, since a flatter band nearby can outweigh that state.", "The rest of the states lies in shells that aren't named, such as most elements' outer s, or in no orbital, as between the atoms. Most metals' empty p shells aren't projected on, so their neighbours' counts and shares take in part of that weight.", "The empty d shell of Sr is projected on for the shares, and not for the counts.", "The d shell of Sr is wide enough to take in part of the neighbours' states, so its weight in the filled states can be too high.", "The remaining notes are on the crystal's structure and ground state.", "In our tests on ten oxides and oxychlorides of divalent Cu, the gap in r²SCAN with a U missed measured ones by 0.4 eV on average, and was from 1.0 too narrow to 0.4 too wide.", "r²SCAN+U can choose the wrong magnetic order, or give one to a crystal that really has none.", "Where Cu is beyond divalent, the gap and the moments can be false: r²SCAN with a U gave both to LaCuO₃, whose films are paramagnetic metals (Wang et al., arXiv:2504.07369, 2025)."], "caution": "The crystal's structure or ground state is in some doubt; see the notes after the results.", "values": {"filled_shells": {"Cu 3d": {"electrons_per_atom": 9.2, "centre_eV": -3.57, "lower_mark_eV": -5.6, "upper_mark_eV": -1.4}, "Fe 3d": {"electrons_per_atom": 5.7, "centre_eV": -4.98, "lower_mark_eV": -6.1, "upper_mark_eV": -1.2}, "Al 3p": {"electrons_per_atom": 0.7, "centre_eV": -4.19, "lower_mark_eV": -6.0, "upper_mark_eV": -1.7}, "O 2p": {"electrons_per_atom": 5.2, "centre_eV": -2.46, "lower_mark_eV": -5.4, "upper_mark_eV": -0.6}}, "shares_within_0.3_eV_of_the_valence_band_top_percent": {"O 2p": 73, "Fe 3d": 11, "Cu 3d": 9, "Sr 4d": 2, "the rest": 5}, "shares_within_0.3_eV_of_the_conduction_band_bottom_percent": {"Cu 3d": 61, "O 2p": 31, "Al 3p": 1, "the rest": 7}, "shares_of_the_highest_filled_state_percent": {"O 2p": 70, "Fe 3d": 21, "Sr 4d": 2, "Cu 3d": 1, "the rest": 6}, "shares_of_the_lowest_empty_state_percent": {"Cu 3d": 60, "O 2p": 30, "the rest": 9}}, "structure": {"cell": {"a": 22.808, "b": 5.348, "c": 5.278}, "sites": [["Sr", "8c", 0.1482, 0.0121, 0], ["Cu", "8c", 0.0601, 0.5008, 0.0074], ["Fe", "4b", 0.25, 0.565, 0.9564], ["Al", "4a", 0, 0, 0.0065], ["O", "4b", 0.25, 0.6077, 0.5985], ["O", "8c", 0.0536, 0.1784, 0.1858], ["O", "8c", 0.0546, 0.677, 0.331], ["O", "8c", 0.1719, 0.0299, 0.5172]], "relaxed_in": "r²SCAN+U (U = 3 eV on Cu and 2.5 eV on Fe)", "starting_structure": "a calculated one from the Materials Project"}, "ground_state": {"method": "r²SCAN+U", "program": "our DFT code", "energy_above_hull_meV_per_atom": 81, "magnetic_order": "antiferromagnetic"}, "notes_on_the_results": {"notes": ["The remaining notes are on the crystal's structure and ground state.", "The crystal's relaxation began in space group C2 with 26 atoms in the primitive cell, and ended within 0.03 Å of the higher symmetry of space group Ima2.", "In rougher runs, whose k-points may differ, another magnetic order lies only 2.1 meV per Cu or Fe atom above the one that is given, and has a gap in r²SCAN+U that is about 0.3 eV narrower.", "The electrons with a U may settle in several states, and this is the lowest that a search found in this cell."]}, "run_times": {"this_property": ["Our DFT code, r²SCAN+U single point with density of states, 2 runs (26 atoms, 5×5×5 k-mesh, 11×11×11 k-mesh for the density of states, spin-polarised): 16 to 18 min each on 16 vCPUs (AMD EPYC).", "Of these, the runs added for the analysis of the shells (methods run: r²SCAN+U) used 4.1 vCPU-hours.", "Of these, the runs added for the analysis of the band edges (methods run: r²SCAN+U) used 4.7 vCPU-hours.", "A calculation may also rest on runs that weren't added for it."]}}